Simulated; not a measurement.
{"formula": "Sr5Cu", "space_group": "Cm", "property": "magnetic moments under pressure", "method": {"name": "r²SCAN, from cells of slightly less and more volume with the shape and atoms relaxed, at 0 K", "program": "dft", "known_error": "In our tests of r²SCAN on three strongly magnetic metals, the net moment's fall with pressure was within 12% of the measured one in two of them, but three times too small in YFe₂, and in 29 crystals whose d ln m/d ln V was 1 or more, another meta-GGA found no magnetic order in half, and typically differed by a factor of two in the rest."}, "notes": ["The remaining notes are on the crystal's structure and ground state.", "r²SCAN can give a metal moments that are too large, or that the real one lacks, and can choose the wrong order."], "caution": "Some of these results are doubtful; see the notes after them.", "structure": {"cell": {"a": 14.133, "b": 4.175, "c": 9.911, "beta": 103.45}, "sites": [["Sr", "2a", 0, 0, 0], ["Sr", "2a", 0.0844, 0, 0.4229], ["Sr", "2a", 0.2993, 0, 0.2139], ["Sr", "2a", 0.3936, 0, 0.6221], ["Sr", "2a", 0.7, 0, 0.7953], ["Cu", "2a", 0.7543, 0, 0.4479]], "relaxed_in": "r²SCAN", "starting_structure": "a calculated one from the Alexandria database"}, "values": {"log_moment_slope_with_log_volume": null, "hydrostatic_bulk_modulus_GPa": null}, "ground_state": {"method": "r²SCAN", "program": "dft", "energy_above_hull_meV_per_atom": 69, "magnetic_order": "ferromagnetic", "kind_of_order_is_decided_in_this_method": false}, "notes_on_the_results": {"notes": ["Under pressure the cell's shape doesn't follow smoothly, so the numbers that follow may be far off, and don't count as results. With 2% less and more volume (steps of 0.02 in ln V), and the shape and atoms relaxed, in the same magnetic order, the pressure changes by +0.30 and −0.22 GPa, which is a bulk modulus of 12.9 GPa. Each 1% of volume changes a by 0.43%, b by 0.35% and c by 0.12%, and the angles too. The integral of the spin density's size, which is 0.39 μB per atom, changes by −0.76% when squeezed and by −11.76% when stretched. Those make no single slope, as where the spin state changes. The squeezed side alone gives a d ln m/d ln V of 0.38 and the stretched side −5.88, and neither counts as a result.", "Its elastic constants didn't settle whether the structure is mechanically stable, and these results are for it with its symmetry kept.", "The remaining notes are on the crystal's structure and ground state.", "The magnetic order is undecided, since no order with opposed spins was tried."]}, "run_times": {"this_property": ["r²SCAN relaxation in a fixed cell, 9 runs (6 atoms, 400 k-points, spin-polarised): from 3.8 min (1 step) to 8.1 min (4 steps) on 16 vCPUs (Intel Xeon), summing to 49 min."]}}